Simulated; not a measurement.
{"formula": "C2H6Br2S", "space_group": "P2_1/c", "property": "relaxed structure and formation energy", "method": {"name": "r²SCAN+rVV10", "program": "dft", "known_error": "On molecular and organic crystals with hydrogen in our tests, none with a Hubbard U, it put 14 formation energies 0.1 eV per atom below their measured enthalpies, and made volumes 5% too small, on average. Its competing phases and elements may have used any of our builds. Put on one zero, their energies agreed within 0.13 meV per atom in nine of ten, but about one magnetic run in fifty ended in another state."}, "notes": ["A learned potential took the relaxation's first steps, and DFT finished it. No distortion of lower symmetry was looked for, except any that an order of spins or orbitals brings, so the crystal may be unstable against one.", "The hull is built from a list of measured and predicted phases of these elements, in the same method. Most of those were relaxed by a learned potential and then loosely by DFT, which in a few left the potential's cell as it was.", "The formation energy leaves out zero-point energy, which matters with so much hydrogen.", "The cohesive energy is relative to free atoms, and not to free molecules.", "The groups are judged by their atoms' distances, and leave out bonds to metals.", "A label such as C1 counts that element's sites, in the structure's order.", "The formation energy is relative to graphite, H₂ molecules, orthorhombic S₈ and solid Br₂.", "Our list of phases has no other structure of this formula, so none was compared.", "In a crystal of molecules, the gap in r²SCAN+rVV10 was typically 35 to 45% narrower than by G₀W₀ in our tests."], "structure": {"cell": {"a": 7.272, "b": 7.333, "c": 11.226, "beta": 92.96}, "sites": [["C", "4e", 0.1308, 0.2266, 0.4241], ["C", "4e", 0.2861, 0.06, 0.1046], ["H", "4e", 0.0149, 0.2214, 0.4818], ["H", "4e", 0.1207, 0.1556, 0.8647], ["H", "4e", 0.1402, 0.1012, 0.3727], ["H", "4e", 0.1546, 0.085, 0.1441], ["H", "4e", 0.279, 0.5601, 0.547], ["H", "4e", 0.3971, 0.0457, 0.1727], ["S", "4e", 0.3411, 0.2489, 0.5133], ["Br", "4e", 0.2214, 0.7287, 0.3232], ["Br", "4e", 0.2964, 0.0163, 0.6534]], "relaxed_in": "r²SCAN+rVV10", "before_relaxation": {"source": "a calculated one from the Materials Project", "space_group": "P2_1/c", "cell": {"a": 7.624, "b": 7.552, "c": 11.613, "beta": 93.39}, "sites": [["C", "4e", 0.1343, 0.2211, 0.4288], ["C", "4e", 0.2875, 0.0661, 0.1022], ["H", "4e", 0.0215, 0.2169, 0.4836], ["H", "4e", 0.1243, 0.165, 0.8699], ["H", "4e", 0.1428, 0.0981, 0.3794], ["H", "4e", 0.1592, 0.083, 0.1393], ["H", "4e", 0.2867, 0.5503, 0.5454], ["H", "4e", 0.3927, 0.0542, 0.1703], ["S", "4e", 0.3353, 0.2425, 0.5172], ["Br", "4e", 0.2238, 0.721, 0.3206], ["Br", "4e", 0.2921, 0.0143, 0.6585]]}}, "values": {"formation_energy_eV_per_atom": -0.204, "energy_above_hull_meV_per_atom": 17, "cohesive_energy_eV_per_atom": 3.43, "band_gap_eV": 2.73, "gap_is_direct": false, "least_direct_gap_eV": 2.76, "density_g_per_cm3": 2.47, "volume_Å3_per_atom": 13.59, "magnetic_order": "none", "covalent_groups_of_non_metals_per_formula_unit": {"C2H6Br2S": 1}, "dimensions_of_bonding": 0, "is_polar": false, "nearest_neighbours_Å": {"C–H": 1.09, "C–S": 1.79, "S–Br": 2.35, "Br–Br": 2.7}, "neighbours": {"C1 and C2": "3 H at 1.09 Å and 1 S at 1.79 Å", "H1, H2, H3, H4, H5 and H6": "1 C at 1.09 Å", "S": "2 C at 1.79 Å (100° apart) and 1 Br at 2.35 Å", "Br1": "1 Br at 2.70 Å", "Br2": "1 S at 2.35 Å and 1 Br at 2.70 Å (S–Br–Br 174°)"}, "lowest_mixture_of_other_formulas": [{"formula": "H3SBr", "space_group": "R3m", "share_of_atoms": 0.455, "formation_energy_eV_per_atom": -0.253, "structure_is_from": "OQMD"}, {"formula": "CH4", "space_group": "I-43m", "share_of_atoms": 0.227, "formation_energy_eV_per_atom": -0.258, "structure_is_from": "the Materials Project"}, {"formula": "HBr", "space_group": "Cmc2_1", "share_of_atoms": 0.182, "formation_energy_eV_per_atom": -0.264, "structure_is_from": "the Materials Project"}, {"formula": "C", "share_of_atoms": 0.136}], "energy_above_that_mixture_meV_per_atom": 17}, "notes_on_the_results": {"notes": ["The strongest bonds, judged by their lengths, form separate C₂H₆SBr₂ groups, and the shortest contact between those is H–H at 2.58 Å. Between atoms other than H it is C–Br at 3.50 Å.", "The relaxed crystal is itself among the listed phases, one from the Materials Project, and the Materials Project or the COD lists a sample in its space group.", "No moments survive from a start with parallel spins.", "The band gap is indirect, from Γ to a point near k = (0.33, 0.33, 0). The least direct gap lies at a point near k = (0.4, 0.4, 0.01). Here k is in the reciprocal axes of the conventional cell."]}, "run_times": {"relaxation_and_ground_state": ["The learned potential PET-MAD, first guess at the structure, which DFT may not use (44 atoms): 23 s on 4 vCPUs (AMD EPYC).", "r²SCAN+rVV10 single point (44 atoms, 18 k-points, spin-polarised): 11 s on 16 vCPUs (AMD EPYC).", "r²SCAN+rVV10 relaxation, 2 runs (44 atoms): 14 s (75 k-points, 2 steps) and 25 s (18 k-points, 14 steps) on 16 vCPUs (AMD EPYC).", "r²SCAN+rVV10 single point with band energies, 3 runs (44 atoms, 18 k-points): from 10 s (bands at 23 k-points) to 19 s (bands at 69 k-points) on 16 vCPUs (AMD EPYC), summing to 42 s.", "Together these used 26 vCPU-minutes."]}}